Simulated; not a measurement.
{"formula": "C12H24Ca2N6NiO24", "space_group": "P-1", "property": "Bader charges", "method": {"name": "r²SCAN+U+rVV10 (U = 2.4 eV on Ni), with Bader's analysis of the density", "program": "our DFT code", "known_error": "In our tests on over 100 crystals, our DFT code's and VASP's mean charges of an element differed by 0.01 e in the median, and by about 0.3 e at most, in perchlorates, where our DFT code's match a calculation with all the electrons."}, "notes": ["Sites are numbered by element in the order of the structure's list, and are given only where an element's atoms differ by 0.05 e or more.", "A Bader charge is not an oxidation state: in a salt it's usually smaller, and in an alloy it also counts how the atoms share the space.", "Our own script averages the atoms' charges, and gives any maximum of the density on a bond between two like atoms of a non-metal or metalloid to those atoms.", "The remaining notes are on the crystal's structure and ground state.", "In our tests on oxides of divalent Mn or Ni, the gap in r²SCAN with a U was mostly too narrow, by up to 1.8 eV.", "r²SCAN+U+rVV10 can choose the wrong magnetic order, or give one to a crystal that really has none."], "caution": "The crystal's structure or ground state is in some doubt; see the notes after the results.", "structure": {"cell": {"a": 6.5, "b": 7.725, "c": 13.454, "alpha": 79.62, "beta": 84.42, "gamma": 77.01}, "sites": [["Ca", "2i", 0.1435, 0.3392, 0.4061], ["Ni", "1a", 0, 0, 0], ["C", "2i", 0.0338, 0.9418, 0.2112], ["C", "2i", 0.1534, 0.1328, 0.8045], ["C", "2i", 0.2188, 0.2439, 0.617], ["C", "2i", 0.2652, 0.2221, 0.7264], ["C", "2i", 0.3593, 0.1906, 0.9192], ["C", "2i", 0.4661, 0.2847, 0.8404], ["O", "2i", -0.0034, 0.4717, 0.11], ["O", "2i", 0.0569, 0.665, 0.7363], ["O", "2i", 0.09, 0.9186, 0.3002], ["O", "2i", 0.1038, 0.3904, 0.5797], ["O", "2i", 0.1207, 0.019, 0.1336], ["O", "2i", 0.1504, 0.8069, 0.5147], ["O", "2i", 0.1757, 0.5007, 0.2323], ["O", "2i", 0.2048, 0.751, 1.0039], ["O", "2i", 0.3063, 0.1231, 0.5658], ["O", "2i", 0.3627, 0.1025, 0.3318], ["O", "2i", 0.3938, 0.7224, 0.8244], ["O", "2i", 0.4562, 0.44, 0.4047], ["N", "2i", 0.0391, 0.4369, 0.1997], ["N", "2i", 0.2032, 0.1184, 0.9003], ["N", "2i", 0.418, 0.3008, 0.7448], ["H", "2i", 0.142, 0.8361, 0.4415], ["H", "2i", 0.1382, 0.6485, 0.0259], ["H", "2i", 0.1893, 0.9088, 0.5355], ["H", "2i", 0.2774, 0.737, 0.9367], ["H", "2i", 0.2753, 0.0257, 0.311], ["H", "2i", 0.2841, 0.703, 0.7857], ["H", "2i", 0.3949, 0.1782, 0.9975], ["H", "2i", 0.4116, 0.6503, 0.1452], ["H", "2i", 0.4765, 0.023, 0.3714], ["H", "2i", 0.4185, 0.616, 0.5583], ["H", "2i", 0.4972, 0.5329, 0.3504], ["H", "2i", 0.4898, 0.7795, 0.7761]], "relaxed_in": "r²SCAN+U+rVV10 (U = 2.4 eV on Ni)", "starting_structure": "a measured one from the Crystallography Open Database"}, "values": {"mean_charges_e": {"Ca": 1.66, "Ni": 1.35, "C": 0.98, "O": -1.09, "N": -0.57, "H": 0.55}, "charges_of_unlike_sites_e": {"C1": 1.79, "C2": 0.56, "C3": 1.78, "C4": 0.56, "C5": 0.58, "C6": 0.59, "O1": -0.53, "O2": -0.62, "O3": -1.27, "O4": -1.3, "O5": -1.23, "O6": -1.24, "O7": -0.58, "O8": -1.25, "O9": -1.28, "O10": -1.3, "O11": -1.25, "O12": -1.27, "N1": 0.88, "N2": -1.31, "N3": -1.28, "H1": 0.63, "H2": 0.63, "H3": 0.62, "H4": 0.66, "H5": 0.65, "H6": 0.63, "H7": 0.13, "H8": 0.18, "H9": 0.63, "H10": 0.62, "H11": 0.63, "H12": 0.63}, "mean_basin_volumes_Å3": {"Ca": 11.5, "Ni": 8.9, "C": 7.1, "O": 16.5, "N": 10.7, "H": 2.5}}, "ground_state": {"method": "r²SCAN+U+rVV10", "program": "our DFT code", "energy_above_hull_meV_per_atom": 239, "magnetic_order": "ferromagnetic", "kind_of_order_is_decided_in_this_method": false}, "notes_on_the_results": {"notes": ["The remaining notes are on the crystal's structure and ground state.", "Its volume ends 6% smaller than in the measured structure from which it began. The calculation leaves out thermal and zero-point expansion.", "The magnetic order is undecided, since the lowest states are too close to rank with confidence."]}, "run_times": {"this_property": ["Our DFT code, r²SCAN+U+rVV10 single point with Bader charges (69 atoms, 80 k-points, spin-polarised): 2.4 min on 16 vCPUs (AMD EPYC)."]}}